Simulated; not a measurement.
{"material": "Sr(111) on ScB₂(10−11) (aluminium diboride structure)", "family": "metal films on borides", "design": {"metal": "Sr(111)", "substrate": "ScB2(10-11)"}, "interface": "Sr(111) on ScB₂(10−11) (aluminium diboride structure)", "metal_structure": "fcc", "model": "A clean film on a clean face, at 0 K. It is strained to a common cell with at least six of its atoms to a layer, and never to a smaller one or a multiple of that, even where the two lattices match, so it usually meets the face at many different sites. The work of adhesion is the work to part them, or twice the metal's surface energy if that is less. The contact angle follows from it by the Young–Dupré equation.", "method": "r²SCAN+rVV10 with PAW at 450 eV, in the DFT code. The learned potential PET-MAD searched for the face's reconstruction and the film's placing, and DFT relaxed the lowest that it found, with the ceramic's lower half held and the film's outer layers rigid. There is no dipole correction. Each material's crystal and surface energy, and an insulator's band edges, were calculated once beforehand, and aren't among this design's timed runs.", "check_against_measurements": {"summary": "The work of adhesion was compared with published wetting, mostly read at second hand (Samsonov 1973, Passerone 2006 and 2007, and others). Nearly all is of liquid drops, whose works were divided by 0.78, the median ratio of the liquids' measured tensions to the calculated surface energies. On 18 pairs, changes were 1.21 J/m² off, against 1.36 for predicting none. All 18 were calculated to wet fully, though 13 were measured at over 90°, perhaps on oxidised faces. Each value is then twice the metal's surface energy, whatever the substrate. With one disputed pair, Cu on TiB₂, the method is no better than predicting no change. The height is unchecked. Those pairs are all on TiB₂, ZrB₂ and HfB₂, so the other borides are unchecked, as are films of Sb, Bi and compounds.", "properties": {"work of adhesion": {"bar": "missed, with an error in a change of 1.21 J/m² where at most 0.45 was allowed, and 55% of signs right where 80% were needed", "least_change_taken_as_resolved": "1.3 J/m²"}}}, "caution": "Some of these results are doubtful; see the notes after them.", "work_of_adhesion_J_per_m2": 0.86, "work_to_part_J_per_m2": 1.66, "work_to_part_before_sides_relax_J_per_m2": 2.09, "work_to_part_by_PET_MAD_J_per_m2": 1.48, "given_back_as_sides_relax_J_per_m2": {"film": 0.34, "ceramic": 0.1}, "contact_angle_degrees": 0, "metal_surface_energy_J_per_m2": 0.43, "ceramic_surface_energy_mean_of_both_faces_J_per_m2": 2.68, "first_layer_above_highest_ceramic_atom_angstrom": 2.46, "first_layer_to_nearest_ceramic_atom": {"Sr–B": {"least_angstrom": 2.78, "mean_angstrom": 2.86, "film_atoms": 8, "film_atoms_near_the_least": 8, "near_means_within_angstrom": 0.35}, "Sr–Sc": {"least_angstrom": 3.21, "mean_angstrom": 3.4, "film_atoms": 8, "film_atoms_near_the_least": 7, "near_means_within_angstrom": 0.35}}, "in_the_top_angstrom_of_a_cell_of_the_bare_face": "2 B and 1 Sc", "area_angstrom2": 125.6, "film_principal_strains": [0.0366, -0.0492], "angle_as_laid_between_film_shortest_in_plane_bond_and_face_shortest_repeat_degrees": 32.2, "k_mesh": [3, 2, 1], "crystals": ["ScB₂ is indexed in P6/mmm, with a = 3.139 Å, c = 3.518 Å, as DFT relaxed it. It started from the Crystallography Open Database's entry 1510831, which PET-MAD relaxed first."], "structure_relaxed_by_PET_MAD": {"cell_angstrom": [[-8.385, -2.96, 0.0], [8.896, -11.841, 0.0], [0.0, 0.0, 30.99]], "elements": ["B", "B", "B", "B", "B", "B", "B", "B", "B", "Sc", "Sc", "Sc", "Sc", "Sc", "Sc", "Sc", "Sc", "Sc", "B", "B", "B", "B", "B", "B", "B", "B", "B", "B", "B", "B", "B", "B", "B", "B", "B", "B", "Sc", "Sc", "Sc", "Sc", "Sc", "Sc", "Sc", "Sc", "Sc", "B", "B", "B", "B", "B", "B", "B", "B", "B", "B", "B", "B", "B", "B", "B", "B", "B", "B", "Sc", "Sc", "Sc", "Sc", "Sc", "Sc", "Sc", "Sc", "Sc", "B", "B", "B", "B", "B", "B", "B", "B", "B", "B", "B", "B", "B", "B", "B", "B", "B", "B", "Sc", "Sc", "Sc", "Sc", "Sc", "Sc", "Sc", "Sc", "Sc", "B", "B", "B", "B", "B", "B", "B", "B", "B", "Sr", "Sr", "Sr", "Sr", "Sr", "Sr", "Sr", "Sr", "Sr", "Sr", "Sr", "Sr", "Sr", "Sr", "Sr", "Sr", "Sr", "Sr", "Sr", "Sr", "Sr", "Sr", "Sr", "Sr", "Sr", "Sr", "Sr", "Sr", "Sr", "Sr", "Sr", "Sr"], "positions_angstrom": [[0.189, -11.584, 5.5], [3.859, -8.624, 5.5], [-0.856, -8.624, 5.5], [2.814, -5.664, 5.5], [-1.901, -5.664, 5.5], [1.769, -2.703, 5.5], [-2.946, -2.703, 5.5], [1.235, -14.545, 5.5], [4.904, -11.584, 5.5], [2.599, -10.734, 5.573], [-2.116, -10.734, 5.573], [1.554, -7.773, 5.573], [-3.161, -7.773, 5.573], [0.509, -4.813, 5.573], [-4.206, -4.813, 5.573], [-0.536, -1.853, 5.573], [3.644, -13.694, 5.573], [7.314, -10.734, 5.573], [0.211, -9.912, 5.987], [3.881, -6.952, 5.987], [-0.834, -6.952, 5.987], [2.836, -3.991, 5.987], [-1.879, -3.991, 5.987], [-6.594, -3.991, 5.987], [5.971, -12.872, 5.987], [1.256, -12.872, 5.987], [4.926, -9.912, 5.987], [1.327, -9.518, 7.416], [-3.388, -9.518, 7.416], [0.282, -6.558, 7.416], [-4.433, -6.558, 7.416], [-0.763, -3.598, 7.416], [-5.478, -3.598, 7.416], [7.087, -12.479, 7.416], [2.372, -12.479, 7.416], [6.042, -9.518, 7.416], [-0.02, -11.659, 7.844], [3.65, -8.699, 7.844], [-1.065, -8.699, 7.844], [2.605, -5.739, 7.844], [-2.11, -5.739, 7.844], [1.56, -2.778, 7.844], [-3.155, -2.778, 7.844], [1.026, -14.62, 7.844], [4.695, -11.659, 7.844], [2.334, -10.828, 8.146], [-2.381, -10.828, 8.146], [1.289, -7.868, 8.146], [-3.426, -7.868, 8.146], [0.244, -4.908, 8.146], [-4.471, -4.908, 8.146], [-0.801, -1.948, 8.146], [-5.516, -1.948, 8.146], [7.049, -10.828, 8.146], [3.353, -10.466, 9.616], [-1.354, -10.465, 9.624], [2.315, -7.507, 9.617], [-2.401, -7.506, 9.62], [1.271, -4.547, 9.625], [-3.45, -4.551, 9.617], [0.23, -1.586, 9.614], [-4.495, -1.587, 9.597], [-0.305, -13.423, 9.614], [0.993, -9.634, 9.958], [4.671, -6.68, 9.94], [-0.05, -6.668, 9.942], [-4.764, -6.677, 9.959], [-1.087, -3.713, 9.926], [-5.81, -3.721, 9.944], [-2.131, -0.751, 9.902], [2.037, -12.591, 9.944], [5.719, -9.632, 9.922], [-0.327, -11.764, 10.336], [3.337, -8.82, 10.333], [-1.37, -8.809, 10.339], [2.299, -5.847, 10.337], [-2.428, -5.845, 10.337], [1.256, -2.893, 10.337], [-3.471, -2.898, 10.317], [0.719, -14.729, 10.327], [4.373, -11.766, 10.316], [0.715, -11.4, 11.836], [4.398, -8.456, 11.84], [-0.308, -8.424, 11.846], [3.366, -5.482, 11.847], [-1.376, -5.463, 11.846], [-6.087, -5.484, 11.835], [-2.391, -2.504, 11.783], [1.792, -14.35, 11.832], [5.461, -11.394, 11.777], [3.062, -10.596, 12.113], [-1.658, -10.553, 12.145], [2.059, -7.602, 12.093], [-2.664, -7.593, 12.105], [0.977, -4.668, 12.146], [-3.758, -4.626, 12.114], [-0.069, -1.676, 12.1], [4.162, -13.51, 12.026], [7.787, -10.576, 12.102], [0.717, -9.732, 12.42], [4.408, -6.79, 12.369], [-0.324, -6.754, 12.375], [-5.038, -6.781, 12.422], [-1.344, -3.782, 12.328], [-6.086, -3.81, 12.402], [6.503, -12.683, 12.285], [1.769, -12.699, 12.403], [5.48, -9.74, 12.318], [2.441, -17.434, 14.753], [-1.305, -19.691, 14.816], [0.745, -22.798, 14.799], [4.955, -24.05, 14.806], [-1.56, -15.567, 14.961], [4.486, -20.349, 14.819], [0.852, -26.361, 14.768], [-5.496, -16.922, 14.816], [1.289, -15.437, 18.435], [-2.876, -17.014, 18.533], [0.524, -19.572, 18.448], [3.629, -22.166, 18.528], [6.978, -24.727, 18.487], [-3.762, -20.995, 18.487], [-0.633, -23.638, 18.462], [2.792, -26.162, 18.447], [0.445, -12.96, 21.988], [-3.747, -14.44, 21.988], [-0.475, -17.031, 21.988], [2.797, -19.621, 21.988], [6.069, -22.211, 21.988], [-4.668, -18.511, 21.988], [-1.396, -21.101, 21.988], [1.876, -23.691, 21.988], [2.013, -17.401, 25.49], [-2.18, -18.881, 25.49], [1.092, -21.471, 25.49], [4.364, -24.061, 25.49], [-1.259, -14.81, 25.49], [5.285, -19.991, 25.49], [0.172, -25.542, 25.49], [-5.452, -16.291, 25.49]]}, "structure_relaxed_by_DFT": {"cell_angstrom": [[-8.385, -2.96, 0.0], [8.896, -11.841, 0.0], [0.0, 0.0, 30.99]], "elements": ["B", "B", "B", "B", "B", "B", "B", "B", "B", "Sc", "Sc", "Sc", "Sc", "Sc", "Sc", "Sc", "Sc", "Sc", "B", "B", "B", "B", "B", "B", "B", "B", "B", "B", "B", "B", "B", "B", "B", "B", "B", "B", "Sc", "Sc", "Sc", "Sc", "Sc", "Sc", "Sc", "Sc", "Sc", "B", "B", "B", "B", "B", "B", "B", "B", "B", "B", "B", "B", "B", "B", "B", "B", "B", "B", "Sc", "Sc", "Sc", "Sc", "Sc", "Sc", "Sc", "Sc", "Sc", "B", "B", "B", "B", "B", "B", "B", "B", "B", "B", "B", "B", "B", "B", "B", "B", "B", "B", "Sc", "Sc", "Sc", "Sc", "Sc", "Sc", "Sc", "Sc", "Sc", "B", "B", "B", "B", "B", "B", "B", "B", "B", "Sr", "Sr", "Sr", "Sr", "Sr", "Sr", "Sr", "Sr", "Sr", "Sr", "Sr", "Sr", "Sr", "Sr", "Sr", "Sr", "Sr", "Sr", "Sr", "Sr", "Sr", "Sr", "Sr", "Sr", "Sr", "Sr", "Sr", "Sr", "Sr", "Sr", "Sr", "Sr"], "positions_angstrom": [[0.189, -11.584, 5.5], [3.859, -8.624, 5.5], [-0.856, -8.624, 5.5], [2.814, -5.664, 5.5], [-1.901, -5.664, 5.5], [1.769, -2.703, 5.5], [-2.946, -2.703, 5.5], [1.235, -14.545, 5.5], [4.904, -11.584, 5.5], [2.599, -10.734, 5.573], [-2.116, -10.734, 5.573], [1.554, -7.773, 5.573], [-3.161, -7.773, 5.573], [0.509, -4.813, 5.573], [-4.206, -4.813, 5.573], [-0.536, -1.853, 5.573], [3.644, -13.694, 5.573], [7.314, -10.734, 5.573], [0.211, -9.912, 5.987], [3.881, -6.952, 5.987], [-0.834, -6.952, 5.987], [2.836, -3.991, 5.987], [-1.879, -3.991, 5.987], [-6.594, -3.991, 5.987], [5.971, -12.872, 5.987], [1.256, -12.872, 5.987], [4.926, -9.912, 5.987], [1.327, -9.518, 7.416], [-3.388, -9.518, 7.416], [0.282, -6.558, 7.416], [-4.433, -6.558, 7.416], [-0.763, -3.598, 7.416], [-5.478, -3.598, 7.416], [7.087, -12.479, 7.416], [2.372, -12.479, 7.416], [6.042, -9.518, 7.416], [-0.02, -11.659, 7.844], [3.65, -8.699, 7.844], [-1.065, -8.699, 7.844], [2.605, -5.739, 7.844], [-2.11, -5.739, 7.844], [1.56, -2.778, 7.844], [-3.155, -2.778, 7.844], [1.026, -14.62, 7.844], [4.695, -11.659, 7.844], [2.334, -10.828, 8.146], [-2.381, -10.828, 8.146], [1.289, -7.868, 8.146], [-3.426, -7.868, 8.146], [0.244, -4.908, 8.146], [-4.471, -4.908, 8.146], [-0.801, -1.948, 8.146], [-5.516, -1.948, 8.146], [7.049, -10.828, 8.146], [3.361, -10.466, 9.6], [-1.345, -10.463, 9.609], [2.321, -7.506, 9.61], [-2.396, -7.502, 9.611], [1.28, -4.542, 9.61], [-3.445, -4.546, 9.601], [0.24, -1.582, 9.606], [-4.49, -1.585, 9.593], [-0.295, -13.42, 9.605], [1.012, -9.628, 9.921], [4.69, -6.674, 9.912], [-0.029, -6.663, 9.912], [-4.745, -6.672, 9.922], [-1.074, -3.705, 9.885], [-5.794, -3.712, 9.916], [-2.118, -0.748, 9.864], [2.056, -12.589, 9.917], [5.734, -9.631, 9.883], [-0.319, -11.763, 10.321], [3.346, -8.819, 10.317], [-1.364, -8.804, 10.328], [2.307, -5.844, 10.327], [-2.421, -5.838, 10.319], [1.262, -2.887, 10.322], [-3.463, -2.891, 10.31], [0.73, -14.724, 10.325], [4.385, -11.765, 10.31], [0.753, -11.38, 11.762], [4.442, -8.445, 11.753], [-0.276, -8.409, 11.777], [3.401, -5.47, 11.778], [-1.335, -5.44, 11.754], [-6.047, -5.471, 11.762], [-2.359, -2.49, 11.725], [1.823, -14.338, 11.776], [5.496, -11.383, 11.724], [3.086, -10.585, 12.105], [-1.639, -10.552, 12.122], [2.081, -7.598, 12.086], [-2.64, -7.585, 12.094], [0.995, -4.658, 12.124], [-3.734, -4.624, 12.1], [-0.051, -1.671, 12.113], [4.182, -13.506, 12.043], [7.807, -10.573, 12.113], [0.742, -9.715, 12.362], [4.434, -6.788, 12.329], [-0.299, -6.735, 12.33], [-5.012, -6.775, 12.364], [-1.307, -3.771, 12.266], [-6.052, -3.805, 12.355], [6.565, -12.664, 12.215], [1.797, -12.678, 12.355], [5.513, -9.726, 12.261], [2.601, -17.455, 14.759], [-1.208, -19.637, 14.815], [0.78, -22.739, 14.816], [5.082, -23.973, 14.828], [-1.595, -15.581, 14.982], [4.574, -20.334, 14.82], [0.956, -26.227, 14.755], [-5.691, -16.992, 14.836], [1.248, -15.474, 18.438], [-2.942, -17.038, 18.472], [0.525, -19.531, 18.42], [3.59, -22.164, 18.462], [7.01, -24.72, 18.442], [-3.735, -20.973, 18.428], [-0.657, -23.666, 18.404], [2.849, -26.159, 18.393], [0.441, -12.97, 21.938], [-3.751, -14.45, 21.938], [-0.479, -17.041, 21.938], [2.793, -19.631, 21.938], [6.065, -22.221, 21.938], [-4.671, -18.521, 21.938], [-1.399, -21.111, 21.938], [1.873, -23.702, 21.938], [2.009, -17.411, 25.44], [-2.183, -18.891, 25.44], [1.089, -21.481, 25.44], [4.361, -24.072, 25.44], [-1.263, -14.821, 25.44], [5.281, -20.001, 25.44], [0.168, -25.552, 25.44], [-5.455, -16.301, 25.44]]}, "work_of_adhesion_is_capped": "The calculated work to part is larger than the metal's own work of cohesion, so the work of adhesion is the latter. The work to part is the interface's, and a margin of under about 0.1 J/m² doesn't settle which would break first.", "notes_on_the_results": {"warnings": ["The first layer's atoms have moved sideways against one another by 0.7 Å in rms, so that layer has turned or rearranged under the rest of the film, and the results are for that structure. In PET-MAD this placing takes 1.48 J/m² to part, against a median of 1.48 for all 16."]}, "run_times": ["search of a film's placings with PET-MAD (140 atoms): 135 s on 16 vCPUs (AMD EPYC).", "r²SCAN+rVV10 relaxation of a slab, 5 runs (32 to 140 atoms): 58 to 354 s each on 16 vCPUs (Intel Xeon)."]}